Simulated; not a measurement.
{"formula": "AgGeF5", "space_group": "C2/c", "property": "lattice thermal conductivity", "of": {"temperature_K": 600}, "method": {"name": "the phonons' Boltzmann equation with three-phonon, four-phonon and isotope scattering, and wave-like tunnelling between branches, on forces from r²SCAN", "program": "The DFT code, phono3py 4.13 and FourPhonon 1.3, with our own scripts for the force constants", "known_error": "In our tests near 300 K, some in PBEsol, crystals that were too anharmonic for this method or had imaginary modes came out at 0.3 to 4 times the measured value."}, "notes": ["The crystal is taken as perfectly ordered, and any mixing of its elements on one kind of site, as in a solid solution, would usually lower the conductivity, and greatly if their masses differ widely.", "An element's sites are numbered in the order in which the structure lists them.", "Wavevectors q are in the reciprocal axes of the conventional cell. After ≡ comes the shortest equivalent one.", "The remaining notes are on the crystal's structure and ground state.", "r²SCAN puts Cu's and Ag's filled d levels too high, so such a compound's gap is typically 1 to 2 eV too narrow, and can close."], "caution": "Some of these results are doubtful; see the notes after them.", "structure": {"cell": {"a": 8.559, "b": 9.719, "c": 6.117, "beta": 125.13}, "sites": [["Ag", "4e", 0, 0.1296, 0.25], ["Ge", "4c", 0.25, 0.25, 0], ["F", "4e", 0, 0.6821, 0.25], ["F", "8f", 0.1588, 0.0887, 0.0122], ["F", "8f", 0.2378, 0.3068, 0.2651]], "relaxed_in": "r²SCAN", "starting_structure": "a calculated one from the Alexandria database"}, "values": {"conductivity_W_per_m_K": null}, "ground_state": {"method": "r²SCAN", "program": "dft", "energy_above_hull_meV_per_atom": 0, "magnetic_order": "none"}, "notes_on_the_results": {"notes": ["The conductivity isn't settled, since at 600 K the calculated widths of its phonons are on average 20.9% of their frequencies, counting none as over 100%, and we trust this perturbation theory only up to 8%. Without four-phonon scattering, whose calculated rates are unsure once they are so high, the mean width would be 9.9%. The fitted force constants give no imaginary phonon.", "The solution itself came to 0.80 W/(m K), as a mean over directions. That and the figures below may be far off, and count as no values. In our tests, crystals that were too anharmonic mostly came out at 0.4 to 0.9 times their measured conductivities, but CuI at 4 times. The force constants were fitted to the forces in 100 randomly displaced supercells, with Born charges found by perturbation theory with r²SCAN.", "By direction, the solution came to 0.97 W/(m K) along a, 0.46 along b and 0.69 along c, and its principal values are 0.46, 0.67 and 1.27. The lowest lies along b.", "The heat capacity is 2.64 MJ/(m³ K). In displacements as large as classical thermal motion's, the cubic forces are 25% of the harmonic ones. The strongest bonds set that figure, which says little of a loosely held atom. Over all the modes, most of which carry little heat, the phonons' widths are on average 20.9% of their frequencies, and would be 9.9% without four-phonon scattering. Four-phonon collisions make 38% of the scattering of those that carry the heat.", "Half of the heat is carried by phonons below 189 cm⁻¹, and nine tenths below 390, in a spectrum that reaches 694 and whose widest gap runs from 556 to 617. Half is carried by free paths of over 0.85 nm, in modes that hold 3.3% of the heat capacity. Half is carried by phonons that are faster than 2.0 km/s, and half by those that live longer than 0.25 ps. These medians follow whichever modes still carry the heat, so more scattering can raise them. Those figures are of the mean over directions. In the worst one, half of the heat is carried by modes that hold 0.43% of the heat capacity, and the carriers' velocities have a median component that way of 1.2 km/s, and their lifetimes a median of 0.91 ps. In the best, those are 3.4%, 2.1 km/s and 0.23 ps.", "By frequency, in steps of 50 cm⁻¹ from zero, the shares of the heat are 35, 8, 3, 5, 13, 13, 10, 4, 3 and 1%, with 4% above 500. By branch, counted from the lowest at each wavevector, the first 6 carry 14, 13, 9, 2, 1 and 1%, and the other 36 together 60%.", "These are the 8 modes with the largest shares of the heat on this mesh of 630 wavevectors, each with its number of equivalent wavevectors, its frequency, speed and lifetime, and their joint share: branch 2 at q = (0, 0, 1/9), ×2, 17 cm⁻¹, 2.5 km/s, 7.8 ps, 1.6%; branch 3 at q = (1/7, 0, −1/9), ×2, 26 cm⁻¹, 3.9 km/s, 2.8 ps, 1.3%; branch 3 at q = (0, 0, 1/9), ×2, 31 cm⁻¹, 4.4 km/s, 1.6 ps, 1.0%; branch 3 at q = (0, 1/5, 1/9), ×4, 37 cm⁻¹, 3.9 km/s, 1.1 ps, 1.0%; branch 22 at q = (0, 1/5, 1/9), ×4, 247 cm⁻¹, 9.9 km/s, 0.24 ps, 0.9%; branch 22 at q = (0, 0, 1/9), ×2, 272 cm⁻¹, 14 km/s, 0.24 ps, 0.9%; branch 1 at q = (1/7, 0, −1/9), ×2, 6 cm⁻¹, 1.4 km/s, 12 ps, 0.8%; branch 2 at q = (1/7, 0, −1/9), ×2, 11 cm⁻¹, 2.1 km/s, 5.8 ps, 0.8%. The modes nearest Γ also stand for the longer waves that the mesh misses, so their shares, and those of the lowest frequencies, depend on the mesh. The four-phonon rates are sampled at random, so the lifetime and share of a mode that is scattered mostly that way can be far off.", "It would be 34% higher without four-phonon scattering, the same with one isotope of each element, and the same by relaxation times. Tunnelling between modes gives 58% of it, or 0.46 W/(m K), which is left out of the shares of the heat above. Our own correction for the longest sound waves, which phono3py's mesh samples poorly, gives 3% of the conductivity. In grains of 100 nm, whose walls scatter every phonon, it is 0.79 W/(m K), or 99% as much. That includes 0.46 W/(m K) of tunnelling, which was calculated again with the walls' scattering added to the modes' widths. Of the heat in those grains, tunnelling aside, half is carried below 196 cm⁻¹ and nine tenths below 392, and the lowest three branches carry 35%. With tunnelling, the conductivity within such a grain is 0.96 W/(m K) along a, 0.46 along b and 0.68 along c. Tunnelling isn't calculated again for the mean values without four-phonon scattering and with one isotope of each element, but is held at 0.46 W/(m K).", "By the fitted force constants, the lowest optical mode at Γ is 44 cm⁻¹, with 69% of its kinetic energy on F (34% on F3 and 29% on F1) and 31% on Ag; and the lowest mode of the waves that double the cell, at the zone-boundary point q = (1, 0, 0) ≡ (0, 1, 0), is 18 cm⁻¹, moving the atoms mostly along a, with 39% of its kinetic energy on Ag, 34% on F (14% on F3 and 13% on F2) and 27% on Ge. Under 40 cm⁻¹ the fit can be off by tens of cm⁻¹, and can hide a weak instability. A mode can be low because its atoms are heavy, so these shares needn't show which atom is held most loosely.", "At 600 K its phonons are strongly damped. Heat then also shifts their frequencies, which is left out, and can change the value by a third or more.", "A separate calculation of its harmonic spectrum, by frozen waves, found no imaginary mode at its own wavevectors."]}, "run_times": {"this_property": ["Drawing of randomly displaced supercells: 2 s on 4 vCPUs (AMD EPYC).", "r²SCAN single point, 42 runs: from 10 s (56 atoms, 2 k-points) to 23 s (42 atoms, 2×2×2 k-mesh) on 4 vCPUs (AMD EPYC), summing to 11 min.", "r²SCAN single point, 62 runs: from 7 s (70 atoms, 4 k-points) to 19 s (70 atoms, 12 k-points) on 16 vCPUs, summing to 11 min.", "r²SCAN DFPT permittivity and Born charges with their ground state (14 atoms, 80 k-points, further k-points of its own for the field's response): 27 s on 16 vCPUs (AMD EPYC).", "phono3py and FourPhonon, phonon Boltzmann transport with three-phonon scattering and randomly sampled four-phonon processes, after a fit of force constants to given forces (14 atoms, 630 three-phonon q-points): 5.1 min on 16 vCPUs (AMD EPYC).", "Together these used 5.2 vCPU-hours."]}}